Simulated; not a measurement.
{"formula": "ScZr4Pd5", "space_group": "P4/mmm", "property": "Bader charges", "method": {"name": "r²SCAN, with Bader's analysis of the density", "program": "our DFT code", "known_error": "In our tests on over 100 crystals, our DFT code's and VASP's mean charges of an element differed by 0.01 e in the median, and by about 0.3 e at most, in perchlorates, where our DFT code's match a calculation with all the electrons."}, "notes": ["A Bader charge is not an oxidation state: in a salt it's usually smaller, and in an alloy it also counts how the atoms share the space.", "Our own script averages the atoms' charges, and gives any maximum of the density on a bond between two like atoms of a non-metal or metalloid to those atoms.", "Electrons between the atoms, as in an electride, count as an atom's unless the density has a maximum there."], "caution": "The crystal's structure or ground state is in some doubt; see the notes after the results.", "values": {"mean_charges_e": {"Sc": 1.59, "Zr": 1.49, "Pd": -1.51}, "mean_basin_volumes_Å3": {"Sc": 10.7, "Zr": 14.7, "Pd": 22.9}}, "structure": {"cell": {"a": 3.253, "c": 17.407}, "sites": [["Sc", "1a", 0, 0, 0], ["Zr", "2g", 0, 0, 0.1972], ["Zr", "2g", 0, 0, 0.3992], ["Pd", "1d", 0.5, 0.5, 0.5], ["Pd", "2h", 0.5, 0.5, 0.0946], ["Pd", "2h", 0.5, 0.5, 0.2998]], "relaxed_in": "r²SCAN", "starting_structure": "a calculated one from the Alexandria database"}, "ground_state": {"method": "r²SCAN", "program": "our DFT code", "energy_above_hull_meV_per_atom": 83, "magnetic_order": "antiferromagnetic", "kind_of_order_is_decided_in_this_method": false}, "notes_on_the_results": {"notes": ["The remaining notes are on the crystal's structure and ground state.", "The magnetic order is undecided, since the lowest states are too close to rank with confidence. DFT often gives a metal weak moments that the real one lacks, so this one's may not be real."]}, "run_times": {"this_property": ["Our DFT code, r²SCAN single point with Bader charges (10 atoms, 484 k-points, spin-polarised): 50 s on 16 vCPUs (AMD EPYC)."]}}